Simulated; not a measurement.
{"formula": "YAg(CO3)2", "space_group": "C2/c", "property": "band gap under pressure", "method": {"name": "r²SCAN, from cells of slightly less and more volume with the shape and atoms relaxed, at 0 K", "program": "dft", "known_error": "In our tests of r²SCAN on nine mostly stiff crystals without moments, the gap's dE/d ln V was on average 1.0 eV from the measured one and its dE/dP 7 meV per GPa, though a soft crystal's error per GPa can be many times that."}, "notes": ["The remaining notes are on the crystal's structure and ground state.", "r²SCAN puts Cu's and Ag's filled d levels too high, so such a compound's gap is typically 0.8 to 1.5 eV too narrow, and can close."], "caution": "Some of these results are doubtful; see the notes after them.", "structure": {"cell": {"a": 9.583, "b": 8.234, "c": 7.195, "beta": 119.97}, "sites": [["Ag", "4e", 0, 0.0704, 0.25], ["Y", "4e", 0, 0.5873, 0.25], ["C", "8f", 0.239, 0.3642, 0.2792], ["O", "8f", 0.0932, 0.3753, 0.1169], ["O", "8f", 0.1537, 0.2151, 0.7327], ["O", "8f", 0.2364, 0.0565, 0.5526]], "relaxed_in": "r²SCAN", "starting_structure": "a calculated one from the Alexandria database"}, "values": {"gap_slope_with_pressure_meV_per_GPa": -0.7, "gap_slope_with_log_volume_eV": 0.04, "least_direct_gap_slope_with_log_volume_eV": -0.08, "hydrostatic_bulk_modulus_GPa": 55.9}, "ground_state": {"method": "r²SCAN", "program": "dft", "energy_above_hull_meV_per_atom": 9, "band_gap_eV": 3.63, "magnetic_order": "none"}, "notes_on_the_results": {"notes": ["With 2% less and more volume (steps of 0.02 in ln V), and the shape and atoms relaxed, the pressure changes by +1.17 and −1.07 GPa, which is a bulk modulus of 55.9 GPa. Each 1% of volume changes a by −0.23%, b by 0.97% and c by 0.27%, and the angles too.", "The r²SCAN gap changes by +3 meV when squeezed and by +4 meV when stretched, so dE/d ln V is 0.04 eV and dE/dP is −0.7 meV per GPa. The two sides differ, so that slope is rough.", "The least direct gap changes by +4 meV when squeezed and by +1 meV when stretched, so its dE/d ln V is −0.08 eV and its dE/dP is 1.4 meV per GPa. The two sides differ, so that slope is rough.", "Its elastic constants didn't settle whether the structure is mechanically stable, and these results are for it with its symmetry kept.", "A slope of under 1 eV in the volume is within the method's error, so even its sign is unsure."]}, "run_times": {"this_property": ["r²SCAN relaxation in a fixed cell, 9 runs (20 atoms, 175 k-points): from 17 s (3 steps) to 34 s (6 steps) on 16 vCPUs (AMD EPYC), summing to 3.7 min.", "r²SCAN single point with band energies, 3 runs (20 atoms, 36 k-points, bands at 43 k-points): 9 to 12 s each on 16 vCPUs (AMD EPYC), summing to 31 s.", "Together these used 68 vCPU-minutes."]}}